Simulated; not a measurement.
{"formula": "K3YSc2Se6", "space_group": "C2/m", "property": "relaxed structure and formation energy", "method": {"name": "r²SCAN+rVV10", "program": "dft"}, "notes": ["A learned potential took the relaxation's first steps, and DFT finished it. No distortion of lower symmetry was looked for, except any that an order of spins or orbitals brings, so the crystal may be unstable against one.", "The hull is built from a list of measured and predicted phases of these elements, in the same method. Most of those were relaxed by a learned potential and then loosely by DFT, which in a few left the potential's cell as it was.", "In our tests the cohesive energies of 22 transition metals missed by 0.4 eV per atom on average, and a compound carries its elements' errors in proportion.", "A label such as K1 counts that element's sites, in the structure's order.", "The formation energy is relative to bcc K, hcp Y (ferromagnetic in r²SCAN+rVV10, unlike the real metal; the moments lower that metal by about 40 meV per Y atom), hcp Sc (ferromagnetic in r²SCAN+rVV10, unlike the real metal; the moments lower that metal by about 40 meV per Sc atom) and trigonal Se.", "Our list of phases has no other structure of this formula, so none was compared.", "The gap in r²SCAN+rVV10 is typically 20 to 30% too narrow, by our tests."], "structure": {"cell": {"a": 7.005, "b": 12.131, "c": 7.882, "beta": 107.26}, "sites": [["K", "2a", 0, 0, 0], ["K", "4g", 0, 0.3364, 0], ["Y", "2d", 0, 0.5, 0.5], ["Sc", "4h", 0, 0.167, 0.5], ["Se", "4i", 0.2214, 0, 0.7001], ["Se", "8j", 0.2398, 0.3273, 0.7011]], "relaxed_in": "r²SCAN+rVV10", "before_relaxation": {"source": "a calculated one from the Alexandria database", "space_group": "C2/m", "cell": {"a": 7.07, "b": 12.248, "c": 7.997, "beta": 107.17}, "sites": [["K", "2a", 0, 0, 0], ["K", "4g", 0, 0.3358, 0], ["Y", "2d", 0, 0.5, 0.5], ["Sc", "4h", 0, 0.1669, 0.5], ["Se", "4i", 0.2205, 0, 0.6982], ["Se", "8j", 0.2391, 0.3272, 0.6988]]}}, "values": {"formation_energy_eV_per_atom": -1.941, "energy_above_hull_meV_per_atom": 7, "cohesive_energy_eV_per_atom": 4.59, "band_gap_eV": 1.87, "gap_is_direct": false, "least_direct_gap_eV": 2.47, "density_g_per_cm3": 4.0, "volume_Å3_per_atom": 26.65, "magnetic_order": "none", "dimensions_of_bonding": 3, "is_polar": false, "nearest_neighbours_Å": {"Sc–Se": 2.75, "Y–Se": 2.85, "K–Se": 3.19}, "neighbours": {"K1": "6 Se (2 at 3.19 and 4 at 3.27 Å) [KSe₆ octahedron, angles 76 to 104°]", "K2": "6 Se (2 at 3.20, 2 at 3.26 and 2 at 3.28 Å) [KSe₆ octahedron, angles 76 to 105°]", "Y": "6 Se at 2.85 Å [YSe₆ octahedron, angles 85 to 95°]", "Sc": "6 Se at 2.75 Å [ScSe₆ octahedron, angles 85 to 93°]", "Se1": "2 Sc at 2.75 Å, 1 Y at 2.85 Å and 3 K (1 at 3.19 and 2 at 3.26 Å)", "Se2": "2 Sc at 2.75 Å, 1 Y at 2.85 Å and 3 K (1 at 3.20, 1 at 3.27 and 1 at 3.28 Å)"}, "shortest_distances_of_other_pairs_Å": {"K–K": 3.97}, "lowest_mixture_of_other_formulas": [{"formula": "KScSe2", "space_group": "R-3m", "share_of_atoms": 0.667, "formation_energy_eV_per_atom": -1.891, "structure_is_by_analogy": true}, {"formula": "KYSe2", "space_group": "R-3m", "share_of_atoms": 0.333, "formation_energy_eV_per_atom": -2.06, "structure_is_by_analogy": true}], "energy_above_that_mixture_meV_per_atom": 7}, "notes_on_the_results": {"notes": ["Through its 6 Se, Y shares edges with 6 Sc. Through its 6 Se, Sc shares edges with 3 Y and 3 Sc. That count leaves out K.", "No moments survive from a start with parallel spins.", "The band gap is indirect, from Γ to the zone-boundary point k = (0, 1, 0). The least direct gap lies at a point near k = (0, 0.85, 0). Here k is in the reciprocal axes of the conventional cell."], "on_the_method": {"known_error": "On compounds with a large volume per atom in our tests, it missed measured formation enthalpies by 0.06 eV per atom and volumes by 1.7% on average. Its competing phases and elements may have used any of our builds. Put on one zero, their energies agreed within 0.13 meV per atom in nine of ten, but about one magnetic run in fifty ended in another state."}}, "run_times": {"relaxation_and_ground_state": ["The learned potential PET-MAD, first guess at the structure, which DFT may not use (12 atoms): 9 s on 4 vCPUs (AMD EPYC).", "r²SCAN+rVV10 single point (12 atoms, 30 k-points, spin-polarised): 25 s on 4 vCPUs (Intel Xeon).", "r²SCAN+rVV10 single point (12 atoms, 135 k-points): 7 s on 16 vCPUs (AMD EPYC).", "r²SCAN+rVV10 relaxation (12 atoms, 30 k-points, 5 steps): 8 s on 16 vCPUs (AMD EPYC).", "r²SCAN+rVV10 single point with band energies (12 atoms, 30 k-points, bands at 77 k-points): 8 s on 16 vCPUs (AMD EPYC).", "r²SCAN+rVV10 single point with band energies, 2 runs (12 atoms, 30 k-points): 19 s (bands at 18 k-points) and 23 s (bands at 27 k-points) on 4 vCPUs (Intel Xeon).", "Together these used 11 vCPU-minutes."]}}